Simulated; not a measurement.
{"formula": "Ti3O3N2", "space_group": "Cmcm", "property": "surface energy and band edges", "of": {"face": "(1 1 0)", "termination": "2 N, with O at 0.21 Å beneath it as cut"}, "method": {"name": "r²SCAN on a slab, with HSE06 for the band edges that are marked so", "program": "dft", "known_error": "In our tests on ten faces, ionisation energies were on average 0.4 eV off in HSE06 and 0.8 in r²SCAN, and up to 1.1 and 1.7 too low (MgO), and seven faces' affinities 0.3 and 0.4 eV off on average, and up to 0.9 and 1.2; the surface energy is untested."}, "notes": ["The cut breaks 7.8 Ti–N (1.98 Å) and 3.9 Ti–O (1.97 Å) bonds per nm², for the two new faces together.", "The slab is bare and stoichiometric. A learned potential (PET-OMat) chose its cut and starting positions, from which r²SCAN relaxed it, with its middle held. A reconstruction may have been missed.", "The remaining notes are on the crystal's structure and ground state.", "The gap in r²SCAN is typically 20 to 30% too narrow, by our tests."], "caution": "Some of these results are doubtful; see the notes after them.", "structure": {"cell": {"a": 3.814, "b": 9.749, "c": 9.833}, "sites": [["Ti", "4c", 0, 0.1992, 0.25], ["Ti", "8f", 0, 0.1433, 0.5528], ["O", "4c", 0, 0.7511, 0.25], ["O", "8f", 0, 0.0449, 0.118], ["N", "8f", 0, 0.3071, 0.0772]], "relaxed_in": "r²SCAN", "starting_structure": "a calculated one from the Materials Project", "slab": {"atoms": 80, "thickness_A": 17.8, "surface_cell": {"a": 5.23, "b": 9.83, "gamma": 90.0}}}, "values": {"surface_energy_J_per_m2": 0.96, "ionisation_energy_eV": 6.22, "electron_affinity_eV": 4.36, "ionisation_energy_hse06_eV": 6.7, "electron_affinity_hse06_eV": 3.96, "gap_at_face_eV": 1.86, "tensile_surface_stress_averaged_over_directions_N_per_m": 1.5, "outer_atoms_move_out_from_slab_middle_A": {"N": -0.03}}, "ground_state": {"method": "r²SCAN", "program": "dft", "energy_above_hull_meV_per_atom": 14, "magnetic_order": "none"}, "notes_on_the_results": {"notes": ["The surface stress isn't converged with thickness: a thinner slab gives 1.2 N/m."]}, "run_times": {"this_property": ["The learned potential PET-OMat, first guess at the structure, which DFT may not use (16 atoms): 9 s on 4 vCPUs (AMD EPYC).", "The learned potential PET-OMat, screening and relaxations of candidate slabs, 3 runs (at most 128 atoms): from 53 s (1 face) to 7.9 min (15 faces) on 16 vCPUs (AMD EPYC), summing to 10 min.", "r²SCAN relaxation in a fixed cell, 6 runs (cell with vacuum): from 19 s (48 atoms, 10 k-points, 6 steps) to 78 s (144 atoms, 4 k-points, 7 steps) on 16 vCPUs (AMD EPYC), summing to 3.8 min.", "r²SCAN single point, 7 runs (cell with vacuum): from 12 s (48 atoms, 12 k-points) to 56 s (144 atoms, 9 k-points) on 16 vCPUs (AMD EPYC), summing to 3.2 min.", "r²SCAN single point, 5 runs: from 11 s (16 atoms, 90 k-points) to 27 s (16 atoms, 117 k-points) on 4 vCPUs (AMD EPYC), summing to 95 s.", "r²SCAN single point with band energies, 3 runs (cell with vacuum): from 45 s (80 atoms, 12 k-points, bands at 18 k-points) to 1.9 min (144 atoms, 9 k-points, bands at 12 k-points) on 16 vCPUs (AMD EPYC), summing to 3.4 min.", "r²SCAN single point with band energies (16 atoms, 81 k-points, bands at 1 k-point): 9 s on 4 vCPUs (AMD EPYC).", "HSE06 single point with band energies (16 atoms, 81 k-points, bands at 3 k-points): 17 s on 16 vCPUs (AMD EPYC).", "HSE06 single point, 2 runs (48 atoms, cell with vacuum): 9.2 min (6 k-points) and 11 min (8 k-points) on 16 vCPUs (AMD EPYC).", "HSE06 single point (96 atoms, 4 k-points, cell with vacuum): 27 min on 32 vCPUs (AMD EPYC).", "Together these used 25 vCPU-hours.", "These runs were for 3 cuts of its faces together."]}}